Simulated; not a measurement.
{"formula": "Rb3Fe2I8", "space_group": "P1", "property": "effective masses", "method": {"name": "r²SCAN+U+rVV10 without spin–orbit coupling or phonons, as the bare bands' conductivity masses, averaged over each edge's carriers at 300 K", "program": "The DFT code and BoltzTraP2 26.3.1"}, "notes": ["A carrier's mass is the harmonic mean over directions.", "The distance to the next band is the least at one k-point, among the states within 0.1 eV of the edge.", "Spin–orbit coupling on its heavy atoms can change the masses markedly.", "The moments are held in their order, which a real crystal may have lost at 300 K. Another order, even of nearly the same energy, can halve or double a heavy mass.", "Values are capped at 50 mₑ. A heavier mass is only rough, and the interpolation's noise can make it far too light.", "These masses can depend strongly on the U, and with the same U two codes differed by a quarter in one of our tests. Real carriers in such a crystal may hop as small polarons, which are left out.", "The remaining notes are on the crystal's structure and ground state.", "In our tests on five chlorides and bromides, the gap in r²SCAN with a U was up to 1.5 eV too narrow.", "r²SCAN+U+rVV10 can choose the wrong magnetic order, or give one to a crystal that really has none.", "With a U, an order of the d orbitals can distort a crystal far more than it really does."], "caution": "Some of these results are doubtful; see the notes after them.", "values": {"electron_mass_mₑ": 5.0, "electron_masses_by_direction_mₑ": {"along [1−10]": 1.9, "along [110]": 13, "normal to the ab plane": "over 50"}, "electron_density_of_states_mass_mₑ": 5.0, "effective_density_of_conduction_states_at_300_K_per_cm3": 2.8e+20, "distance_to_the_next_conduction_band_of_its_spin_eV": 0.03, "hole_mass_mₑ": 15, "hole_masses_by_direction_mₑ": {"along b": 5.9, "at 11° from the normal to the bc plane": 38, "normal to the ab plane": "over 50"}, "hole_density_of_states_mass_mₑ": 8.3, "effective_density_of_valence_states_at_300_K_per_cm3": 6e+20, "distance_to_the_next_valence_band_of_its_spin_eV": 0.1}, "structure": {"cell": {"a": 8.082, "b": 8.134, "c": 10.903, "alpha": 69.17, "beta": 70.47, "gamma": 60.49}, "sites": [["Rb", "1a", 0, 0, 0], ["Rb", "1a", 0.1323, 0.1648, 0.4206], ["Rb", "1a", 0.3883, 0.4008, 0.7846], ["Fe", "1a", 0.6133, 0.5996, 0.1773], ["Fe", "1a", 0.779, 0.7871, 0.6166], ["I", "1a", 0.4059, 0.8669, 0.7018], ["I", "1a", 0.4275, 0.968, 0.097], ["I", "1a", 0.4956, 0.4182, 0.1016], ["I", "1a", 0.5719, 0.5099, 0.4297], ["I", "1a", 0.8446, 0.9813, 0.732], ["I", "1a", 0.9064, 0.8865, 0.3562], ["I", "1a", 0.9776, 0.499, 0.0827], ["I", "1a", 0.9871, 0.4098, 0.6987]], "relaxed_in": "r²SCAN+U+rVV10 (U = 2.5 eV on Fe)", "starting_structure": "a calculated one from the Alexandria database"}, "ground_state": {"method": "r²SCAN+U+rVV10", "program": "dft", "energy_above_hull_meV_per_atom": 46, "magnetic_order": "antiferromagnetic"}, "notes_on_the_results": {"notes": ["Electrons: 1.90 mₑ along [1−10], 13.3 along [110] and 660 normal to the ab plane, with a harmonic mean of 4.97. Their density-of-states mass, with all bands and valleys, is 5.00 mₑ. At the edge's own wavevector, the next band of its spin lies 0.11 eV higher. Among the states within 0.1 eV of the edge, that vertical distance falls to about 0.03 eV.", "Holes: 5.87 mₑ along b, 38.0 at 11° from the normal to the bc plane and 210 normal to the ab plane, with a harmonic mean of 14.9. Their density-of-states mass, with all bands and valleys, is 8.31 mₑ. At the edge's own wavevector, the next band of its spin lies 0.46 eV lower. Among the states within 0.1 eV of the edge, that vertical distance falls to about 0.10 eV.", "The gap of these bands, 0.76 eV, is well under HSE06's, 1.39, but HSE06 can overstate the gaps of such compounds, so either may be the nearer.", "The magnetic cell is twice as large as the crystal's primitive cell. That folds the bands, so the next band can be the same one, brought from another wavevector.", "The remaining notes are on the crystal's structure and ground state.", "The crystal's relaxation began in space group R-3m with 13 atoms in the primitive cell, and didn't keep that symmetry."], "on_the_method": {"known_error": "We have no test on magnets or on bands as narrow as its electrons' and holes', whose masses depend strongly on the functional and the U, and whose real carriers often hop as small polarons."}}, "run_times": {"this_property": ["r²SCAN+U+rVV10 single point with band energies, 5 runs (26 atoms, 40 k-points, spin-polarised): from 4.0 min (bands at 39 k-points) to 23 min (bands at 320 k-points) on 16 vCPUs (Intel Xeon), summing to 74 min.", "BoltzTraP2, band interpolation and Boltzmann transport (26 atoms, 16 bands, 259 irreducible k-points): 4 s on 4 vCPUs (AMD EPYC).", "Together these used 20 vCPU-hours."]}}